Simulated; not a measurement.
{"formula": "Sr2Ti2O5", "space_group": "Imma", "property": "surface energy and work function", "of": {"face": "(0 1 1)", "terminations": ["O, with Sr at 0.11 Å, TiO2 at 0.87 Å, O at 1.27 Å, Sr at 1.50 Å and TiO2 at 2.17 Å beneath it as cut", "Ti, with O at 0.50 Å, Sr at 0.62 Å, TiO2 at 1.36 Å, O at 1.77 Å, Sr at 2.01 Å and TiO2 at 2.56 Å beneath it as cut"]}, "method": {"name": "r²SCAN on a slab", "program": "dft", "known_error": "In our r²SCAN tests on four faces of Fe and Ni, work functions were 0.25 to 1.0 eV too low, and Fe's mean surface energy matched measurement; other magnets' are untested."}, "notes": ["The slab was started in the crystal's magnetic order, and no other was tried at the face.", "The surface stress is rough: in our test on one face of a metal, it went from 0.8 to 1.9 N/m with the mesh and the thickness.", "The moments are sizes, for each element's outermost atoms, however deep those lie. Each is within a sphere whose radius is about 0.4 of its atom's shortest bond, so a change in that bond at the face changes the value by that alone.", "The cut breaks 17.3 Sr–O (2.60 to 2.77 Å) and 6.5 Ti–O (1.97 to 2.03 Å) bonds per nm², for the two new faces together.", "The slab's two sides differ, so its energy and stress are their means, and any pair of numbers is in the order of the terminations.", "The slab's atoms weren't shaken in DFT, so any distortion that orders the orbitals at the face may have been missed. In our tests with a U on six faces whose ions have a choice of orbitals, shaking lowered two surface energies, by 12 and 23%.", "The slab is bare and stoichiometric. A learned potential (PET-OMat) chose its cut and starting positions, from which r²SCAN relaxed it, with its middle held. A reconstruction may have been missed, and no other thickness was tried.", "The remaining notes are on the crystal's structure and ground state.", "Without a U, r²SCAN can turn an insulating oxide or halide with moments into a metal.", "r²SCAN can give a metal moments that are too large, or that the real one lacks, and can choose the wrong order."], "caution": "Some of these results are doubtful; see the notes after them.", "structure": {"cell": {"a": 5.584, "b": 15.636, "c": 5.561}, "sites": [["Sr", "8h", 0, 0.1174, 0.4999], ["Ti", "4a", 0, 0, 0], ["Ti", "4e", 0, 0.25, 0.0188], ["O", "4c", 0.25, 0.25, 0.25], ["O", "8g", 0.25, 0.007, 0.25], ["O", "8h", 0, 0.1286, 0.9667]], "relaxed_in": "r²SCAN", "starting_structure": "a calculated one from the Open Quantum Materials Database", "slab": {"atoms": 36, "thickness_A": 10.5, "surface_cell": {"a": 5.58, "b": 8.75, "gamma": 71.4}}}, "values": {"mean_surface_energy_J_per_m2": 1.21, "work_function_eV": [2.19, 2.87], "mean_tensile_surface_stress_averaged_over_directions_N_per_m": -0.1, "outer_atoms_move_out_from_slab_middle_A": [{"O": 0.43}, {"Ti": -0.17}], "moment_within_spheres_of_topmost_atoms_μB": [{"Ti": 0.03}, {"Ti": 0.56}], "their_moment_within_spheres_in_the_crystal_μB": [{"Ti": 0.44}, {"Ti": 0.28}]}, "ground_state": {"method": "r²SCAN", "program": "dft", "energy_above_hull_meV_per_atom": 70, "magnetic_order": "ferromagnetic", "kind_of_order_is_decided_in_this_method": false}, "notes_on_the_results": {"notes": ["Those differ slightly, which adds to the error of any difference between the runs, and can by itself fail a check.", "Relaxing moves O atoms by up to 1.2 Å, so the values are of a face that has rearranged, and may no longer end as it was cut.", "In r²SCAN+U (U = 1.4 eV on Ti) the crystal is a metal. Here it's relaxed and cut without the U, which our slabs keep only for closed shells, or for magnets with a clear gap. The slab's d or f electrons may still have settled in other orbitals than the crystal's, which isn't checked directly.", "Another cut of this face gives 1.17 J/m², as the mean of its two sides.", "The remaining notes are on the crystal's structure and ground state.", "Another structure of this formula, one from OQMD in space group P4/mmm, lies 7 meV per atom below the crystal.", "The magnetic order is undecided, since no other order was obtained on this structure.", "A distortion to a lower symmetry shifts atoms by up to 0.08 Å, which is averaged out in the structure that is given."]}, "run_times": {"this_property": ["The learned potential PET-OMat, first guess at the structure, which DFT may not use (18 atoms): 12 s on 4 vCPUs (AMD EPYC).", "The learned potential PET-OMat, screening and relaxations of candidate slabs, 4 runs (at most 96 atoms): from 1.8 min (1 face) to 5.6 min (13 faces) on 16 vCPUs (AMD EPYC), summing to 14 min.", "r²SCAN relaxation in a fixed cell (36 atoms, 49 k-points, spin-polarised, cell with vacuum, 7 steps): 24 min on 16 vCPUs (Intel Xeon).", "r²SCAN single point (36 atoms, 100 k-points, spin-polarised, cell with vacuum): 9.2 min on 16 vCPUs (Intel Xeon).", "r²SCAN single point, 9 runs (spin-polarised): from 8.6 min (36 atoms, 70 k-points, cell with vacuum) to 19 min (72 atoms, 35 k-points, cell with vacuum) on 16 vCPUs (Intel Xeon), summing to 2.1 h.", "r²SCAN relaxation in a fixed cell, 4 runs (spin-polarised, cell with vacuum): from 3.3 min (36 atoms, 35 k-points, 8 steps) to 44 min (72 atoms, 20 k-points, 20 steps) on 16 vCPUs, summing to 83 min.", "Together these used 68 vCPU-hours.", "These runs were for 5 cuts of its faces together."]}}